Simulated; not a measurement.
{"material": "amorphous Y₃₈Zn₃₆Si₂₆ oxide", "nominal_atomic_percent": {"O": 59.18, "Si": 10.61, "Y": 15.51, "Zn": 14.69}, "how_its_cells_were_made": "The learned potential PET-MAD-S 1.6 cooled 6 melts of about 102 atoms (starting temperature 3500 to 4200 K) at 78 to 92 K/ps, with its pressure corrected to DFT's, to 45% of their starting temperature, and then to 300 K in a few ps. VASP, in r²SCAN+rVV10 without spin, then relaxed each glass's atoms and volume at 0 K. Springs kept the hot anions from pairing. So fast a quench leaves more disorder than a real glass has, and the composition may really crystallise or unmix.", "cell": "Number 5 of 6. One cell's values scatter about the glass's.", "atoms_in_the_cell": {"O": 59, "Si": 10, "Y": 16, "Zn": 15}, "structure": {"method": "A learned potential's quench, last relaxed in r²SCAN+rVV10 by our DFT code.", "cubic_cell_side_angstrom": 10.869, "positions_angstrom": {"O": [[10.79, 8.47, 5.36], [1.95, 9.25, 10.64], [0.02, 1.72, 3.73], [8.77, 3.04, 1.58], [4.18, 10.55, 2.23], [0.22, 2.2, 7.8], [7.45, 2.15, 10.31], [4.2, 2.13, 10.84], [0.96, 7.9, 7.88], [3.45, 7.14, 2.14], [3.86, 4.44, 1.32], [4.3, 8.12, 6.91], [6.13, 3.01, 1.62], [2.97, 0.28, 8.89], [9.31, 4.03, 4.92], [9.77, 8.67, 9.69], [0.47, 6.95, 2.7], [1.82, 10.28, 6.52], [8.43, 2.18, 7.56], [8.8, 8.09, 1.63], [7.35, 0.84, 1.86], [9.91, 0.49, 6.2], [0.34, 6.44, 10.82], [8.88, 6.83, 7.24], [8.81, 5.6, 2.71], [5.13, 3.36, 3.97], [9.85, 3.88, 9.48], [0.48, 4.1, 1.5], [4.05, 4.73, 6.28], [5.28, 8.58, 0.3], [3.43, 6.8, 9.85], [0.59, 5.25, 6.04], [8.02, 7.71, 4.17], [1.54, 9.61, 2.68], [9.67, 0.09, 8.71], [5.86, 3.04, 7.28], [1.98, 1.02, 1.5], [5.61, 4.31, 10.25], [6.61, 9.86, 3.67], [6.0, 5.6, 8.01], [7.9, 5.7, 10.18], [2.13, 4.2, 3.84], [7.8, 10.18, 10.61], [7.42, 1.91, 4.6], [6.53, 6.71, 2.18], [5.85, 0.07, 8.42], [2.53, 0.71, 4.02], [3.71, 9.06, 4.43], [5.23, 7.05, 4.66], [2.66, 6.83, 5.03], [9.19, 10.14, 3.7], [7.77, 9.49, 6.06], [6.8, 8.0, 8.73], [6.71, 5.08, 5.71], [4.97, 0.85, 5.46], [2.44, 2.53, 6.25], [10.16, 10.63, 0.58], [0.75, 2.03, 10.28], [1.64, 4.15, 8.9]], "Si": [[7.49, 2.2, 1.02], [2.63, 10.86, 2.54], [4.9, 3.46, 0.55], [3.97, 7.76, 5.37], [9.3, 10.18, 10.12], [9.74, 1.29, 7.59], [0.39, 3.14, 9.17], [5.58, 4.59, 6.8], [8.05, 7.04, 2.63], [7.97, 9.36, 4.43]], "Y": [[3.93, 5.19, 3.52], [5.19, 8.48, 2.62], [0.2, 8.35, 0.96], [9.98, 8.87, 7.27], [5.71, 6.54, 10.11], [2.13, 5.28, 10.83], [7.48, 3.79, 8.98], [7.35, 4.05, 3.87], [6.72, 7.32, 6.6], [6.76, 0.89, 6.66], [10.84, 1.99, 1.5], [2.71, 8.81, 8.48], [0.43, 10.4, 4.6], [5.68, 1.14, 3.31], [0.16, 5.05, 3.63], [9.61, 5.11, 0.57]], "Zn": [[1.72, 2.46, 4.4], [3.37, 8.16, 0.43], [8.56, 7.2, 9.24], [4.26, 2.7, 5.61], [2.03, 7.79, 3.35], [2.04, 1.12, 7.45], [4.71, 1.14, 9.39], [6.21, 9.58, 9.73], [8.38, 10.09, 1.77], [3.46, 10.61, 5.57], [2.05, 0.45, 10.54], [2.13, 4.39, 6.88], [9.31, 2.0, 4.74], [9.56, 5.28, 6.36], [1.08, 7.1, 6.15]]}}, "density": {"method": "The volume that VASP's r²SCAN+rVV10 gave after the learned potential's quench.", "known_error": "It was 4% from the measured density (root mean square) in 45 oxide glasses and dense films.", "g_per_cm3": 4.69}, "thermal_conductivity": {"method": "Calculated by the harmonic theory of Allen and Feldman, in r²SCAN+rVV10 without spin, by our plane-wave PAW DFT code. That relaxed the cell's atoms again at its volume, to 0.003 eV/Å, and found its force constants by perturbation theory, at 500 eV and Γ. They were interpolated to 4×4×4 wavevectors, with the long-ranged forces of the Born charges. A mode's diffusivity sums its couplings to the others by the heat flux, and we gave that sum's delta function a Gaussian's standard deviation of 1.1 meV, which is four spacings of the lower half of the modes. The modes have Bose–Einstein statistics, and the structure is frozen at every temperature. Anharmonicity, the long free paths of sound waves, any electrons' heat and a film's interfaces are left out.", "known_error": "It usually reads low, and it failed its check on films. For about 55 bulk oxide glasses at room temperature, it gave a median 0.8 of the measured value, and 0.65 to 1.1 for eight in ten. About a quarter of those were measured as diffusivities, which we multiplied by our own heat capacities. For 19 oxide and nitride films the median was 0.8 too, but that range was 0.5 to 1.6, and it predicted the changes between one laboratory's films no better than assuming none. In–Zn and In–Ga–Zn oxides read 0.45 to 0.75, and no oxide of Hf or Zr could be checked. Other temperatures are nearly unchecked, and the cold values can be much lower still, as Si₃N₄'s was at 100 K.", "at_300_k_w_per_m_k": 0.743, "along_x_y_and_z_at_300_k_w_per_m_k": [0.739, 0.742, 0.749], "by_temperature_w_per_m_k": {"100 K": 0.424, "150 K": 0.556, "200 K": 0.643, "250 K": 0.702, "300 K": 0.743, "400 K": 0.794, "500 K": 0.823, "600 K": 0.841}}, "dielectric_response": {"method": "Perturbation theory in r²SCAN+rVV10 by our DFT code, on a shifted 2×2×2 mesh, with the ions' part from the harmonic modes at Γ. One soft mode can dominate that part in a cell.", "known_error": "These weren't themselves checked against measurements. In 356 oxide cells both constants were a median 2% above those of a method in VASP, whose static constant erred by about 25% against measured oxides. That one was 1.6 to 1.8 times too high for five of nine films with much La or Zr, and only 0.4 to 0.6 of the four highest measured constants, those of Nb₂O₅, SrTa₂O₆, LaLuO₃ and a bismuth borate.", "electronic_dielectric_constant": 3.5, "static_dielectric_constant": 13.6, "mean_born_charges_e": {"O": -2.06, "Si": 3.14, "Y": 3.74, "Zn": 2.0}}, "run_times": ["r²SCAN+rVV10 relaxation, perturbation theory with a field and Allen–Feldman sums in our DFT code (100 atoms): 718 s on 16 vCPUs (AMD EPYC)."]}